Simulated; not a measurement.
{"title": "A matched pair for the selective deposition of Mo: MoCl₅, with BuCN as the inhibitor, on TiN(100) and on SiO₂", "precursor": "MoCl₅ [molybdenum pentachloride]", "inhibitor": "BuCN [pentanenitrile]", "series": ["Selective deposition: MoCl₅ [molybdenum pentachloride], after each inhibitor, on two surfaces. The first is bare TiN(100), and the second is amorphous SiO₂ with 4.1 OH per nm²"], "method": "Plane-wave PAW DFT, on periodic slabs. Learned potentials quenched any glass and proposed the poses and paths, and r²SCAN+rVV10 refined the lowest, so it gives the structures, bond lengths and charges. The other functionals' energies are single points on those structures, with hybrids only where the slab has a gap. A lower pose or path may exist, and only a few sorts of first reaction were searched. On a layer those were up to three sorts at what is left of the surface, and one attack on the inhibitor.", "known_errors": "Such calculations failed our test of whether they predict a measured selectivity. A kinetic rule, which we fixed beforehand, turned their energies into a call of growth on one surface, on the other, or with no selectivity. It was right for 22 of 50 published cases (44%), where always saying “no selectivity” is right for 25. Of the 25 selective cases it got 6 and had 3 backwards, and it called 9 of the other 25 selective. Where all the functionals agreed it was right for 19 of 38. On 24 further cases it got 11, as does that same guess. This tests the slabs, the energies and that rule together, and says nothing of any one energy's accuracy. The simpler comparisons of rates that are given here weren't tested themselves, and neither they nor the methods' agreement should be read as a forecast of whether or where a film grows. Each surface is one small, ideal patch, which is taken to stay as it is. A rate is that of the most reactive site that was found, however scarce, so a face with few such sites can seem as reactive as one with many. Steps, grain boundaries, dirt, later reactions, the precursor's decomposition in the gas and the growth of nuclei are left out, so a ratio of first steps' rates isn't a film's selectivity. This method's transition states missed our check against measurements: r²SCAN+rVV10 put 18 of 19, mostly of small molecules on silicon and metals, lower against the gas than experiments do, and was off by 0.38 eV on average (76% of their mean size, or 3.7 decades in a rate at 250 °C), and rev-vdW-DF2 by 0.30 eV (59%). A second check judged r²SCAN+rVV10's mean errors by pass marks that we fixed beforehand. Its measurements are mostly of small molecules, and its desorptions mostly of weakly bound ones, near 200 K. The 55 free-energy barriers to desorption from metals were 22% off, mostly too high, which passes, but is no better than guessing one value for all (rev-vdW-DF2 was 30% off, mostly too low, and misses). Without Au and Ag r²SCAN+rVV10's error is 32%, which would miss. The 31 on bare oxides and graphite were 18% off, which passes (rev-vdW-DF2 was 29% off, and misses). The 20 prefactors of desorption were 1.5 decades off, mostly too high, which only just passes, but is no better than guessing one value for all. The 16 free-energy barriers to a first reaction on metals were 26% off, mostly too low, which misses (rev-vdW-DF2 was 26% off, mostly too low, and misses). The 14 free-energy barriers to a layer's decomposition on metals were 51% off, mostly too high, which misses, and is no better than guessing one value for all (rev-vdW-DF2 was 50% off, and misses). The worst was four times too high, in a perfect layer that left its fragments no free site, and 3 more layers gave no value. The 10 chances that a precursor reacts at a collision were 4.2 decades off, too high in 8, which misses, and is no better than guessing one value for all (rev-vdW-DF2 was 4.0 decades off, too high in 8, and misses). About half of those references are our estimates from the dose that saturates a face, whereas the calculation is for its best site. The 12 chances that H₂ or CH₄ reacts at a collision with a metal were 1.6 decades off, too high in 12, which passes (rev-vdW-DF2 was 1.0 decades off, too high in 10, and passes). The 43 full layers' densities were 27% off, which misses. On metals the outcome was right for 42 of 43 molecules that react on heating, and 18 of 27 that leave whole, which misses. Another 5 of its slowest cases hadn't ended. No rate was checked for a precursor of Mo, Ru or Hf, on a native oxide, or for any precursor on a layer. The SiO₂ slab isn't in its lowest form. The values here count from the slab as it was prepared, unless they say otherwise.", "definitions": "Energies are electronic ones, in eV, with no zero-point term. A binding energy, a top and a reaction energy count from the surface and the molecule apart, and are negative where they lie lower. A reaction's top is its highest saddle, or what stands in for one, and its products may lie higher still. Its barrier is that top above the whole molecule's bound state, as it's given. No barrier was searched between that state and the gas or a path's start, so the desorption barrier is taken as the binding's size. A reaction's values are those of the site where its path was followed, and its product may lie lower at another. A table of the fastest reaction's rates takes each method's own fastest at each temperature. But on a layer each reaction's way in from the gas was followed too, and gives the top where it's the harder step. A star marks what is bound to the surface, and ·H a molecule or ligand that has taken up a hydrogen.", "rates": {"about": "Rates are by transition-state theory, from each named method's energies on r²SCAN+rVV10's structures, with a value for each temperature. The spread is the range of the methods' logarithms. rev-vdW-DF2 and optB88-vdW are close kin, so their agreement shows little. Gases are ideal, with their translation, rigid rotation, symmetry number and spin. Calculated vibrations are r²SCAN+rVV10's harmonic ones, of the whole molecule and of the surface's light atoms that it engages. A small imaginary one counts as real, and any under 50 cm⁻¹ is raised to that. Vibrations from the clean face are r²SCAN+rVV10's harmonic ones for the same sort of state without the inhibitor, so they leave out any entropy that crowding takes. Estimated vibrations come from a rule of ours, which turns a gas's rigid motions into soft vibrations and is fitted to calculated ones, so their prefactors are only typical ones. On 919 calculated states, most of them outside that fit, it misses the free energy's thermal part by 12% on average (about 13-fold in a rate at 280 °C), and by far more with bulky ligands, so it's shifted to match a like calculated state where there is one. Every site is taken to cover 0.2 nm², to match the calculated one, to ignore its neighbours and to trap each molecule that strikes it while it's empty. Desorption follows from that by detailed balance. “At once” marks a constant over kT/h, about 10¹³ s⁻¹, where this theory fails and no spread is given. A reaction's rate is how fast an unreacted site is converted for good, if that were its only reaction. A product can fall back until its by-product leaves, or until a further step uses it up, which is assumed to take a second. Only the time that a site spends unreacted is counted, so a rate can exceed that step's. An H atom that splits off an arriving molecule on a metal is assumed not to return. The rate includes the wait for a molecule, so it can't exceed the collisions, and methods that all reach that limit may still differ on the barrier. Tunnelling, other conformers and a weakly bound molecule's free gliding are left out, so the spread isn't the whole error. These are single steps on an ideal face, and not rates of growth.", "celsius": [250, 400, 550], "pressures_Pa": {"precursor": 10, "inhibitor": 100}}, "surfaces": {"TiN(100)": {"is": "bare TiN(100)", "work_function_eV": {"r²SCAN+rVV10": 2.79}}, "SiO₂": {"is": "amorphous SiO₂ with 4.1 OH per nm²", "note": "This is one patch of 1.5 nm² of one glass, whose sites differ from each other and from other patches'. It has strained small rings, and hollows about 5 Å deep.", "slab's_band_edges_from_the_vacuum_eV": {"r²SCAN+rVV10": {"highest_filled": -8.15, "lowest_empty": -1.93}, "HSE06-D3(BJ)": {"highest_filled": -9.09, "lowest_empty": -1.75}}}}, "precursor_on_the_clean_surfaces": {"TiN(100)": {"cell": "1.16 nm², 104 atoms before the gas, 3×3 k-points and 510 eV", "whole_molecule": {"held_by": "4 bonds between its Cl and the face's Ti and 1 bond between its Mo and the face's N", "shortest_distances_Å": {"its Cl to the face's Ti": 2.42, "its Mo to the face's N": 2.23}, "its_most_stretched_bond": "Mo–Cl, by 10%", "bader_charge_of_the_bound_molecule_e": -1.43, "binding_energy_eV": {"r²SCAN+rVV10": -6.57, "rev-vdW-DF2": -5.69, "optB88-vdW": -5.89, "spread": "0.88 eV (13%)"}, "vibrations": "calculated", "desorption": {"log10_prefactor_per_second_at_400_C": 18.9, "log10_rate_constant_per_second": {"r²SCAN+rVV10": [-43.1, -29.3, -20.5], "rev-vdW-DF2": [-34.6, -22.7, -15.1], "optB88-vdW": [-36.6, -24.2, -16.4], "spread": [8.5, 6.6, 5.4]}}}, "fastest_reaction_by_r²SCAN+rVV10_at_400_C": {"equation": "MoCl₅ → MoCl₄* + Cl*", "doubts": ["Some of these results are doubtful; see the notes after them."], "sort": "scission of its Mo–Cl bond", "lengths_at_its_top_Å": {"Mo–Cl, parting": 3.46}, "bader_charge_of_the_gas's_atoms_at_its_end_e": -1.78, "barrier_eV": {"r²SCAN+rVV10": 0.94, "rev-vdW-DF2": 0.86, "optB88-vdW": 0.83, "spread": "0.11 eV (12%)"}, "top_eV": {"r²SCAN+rVV10": -5.63, "rev-vdW-DF2": -4.83, "optB88-vdW": -5.07, "spread": "0.80 eV (14%)"}, "reaction_energy_eV": {"r²SCAN+rVV10": -6.79, "rev-vdW-DF2": -5.97, "optB88-vdW": -6.19, "spread": "0.82 eV (12%)"}, "vibrations": "calculated", "log10_prefactor_per_second_at_400_C": 12.8, "notes_on_the_results": {"doubts": ["By r²SCAN+rVV10 at 400 °C its product mostly falls back, so its rate rests on the assumed further step, and would be higher if that is quicker."]}}, "log10_rate_of_the_fastest_reaction_per_site_per_second": {"r²SCAN+rVV10": [2.2, 1.7, 1.4], "rev-vdW-DF2": [2.8, 2.2, 1.8], "optB88-vdW": [2.9, 2.3, 1.9], "spread": [0.7, 0.6, 0.5]}}, "SiO₂": {"cell": "1.45 nm², 101 atoms before the gas, 1×1 k-points and 540 eV", "whole_molecule": {"held_by": "1 bond between its Mo and the face's O and 1 hydrogen bond between its Cl and the face's H", "shortest_distances_Å": {"its Mo to the face's O": 2.28, "its Cl to the face's H": 2.11}, "bader_charge_of_the_bound_molecule_e": -0.04, "binding_energy_eV": {"r²SCAN+rVV10": -1.08, "rev-vdW-DF2": -0.9, "optB88-vdW": -1.18, "HSE06-D3(BJ)": -1.15, "spread": "0.28 eV (26%)"}, "vibrations": "calculated", "desorption": {"log10_prefactor_per_second_at_400_C": 17.6, "log10_rate_constant_per_second": {"r²SCAN+rVV10": [8.3, 10.4, 11.7], "rev-vdW-DF2": [10.0, 11.7, 12.8], "optB88-vdW": [7.4, 9.7, 11.1], "HSE06-D3(BJ)": [7.6, 9.9, 11.3], "spread": [2.6, 2.0, 1.7]}}}, "fastest_reaction_by_r²SCAN+rVV10_at_400_C": {"equation": "O–H* + MoCl₅ → O–MoCl₄* + HCl", "doubts": ["Some of these results are doubtful; see the notes after them."], "sort": "exchange of its Cl with the face's O–H", "lengths_at_its_top_Å": {"O–H, parting": 1.83, "H–Cl, forming": 1.31, "Mo–O, forming": 1.96}, "barrier_eV": {"r²SCAN+rVV10": 0.66, "rev-vdW-DF2": 0.6, "optB88-vdW": 0.56, "HSE06-D3(BJ)": 0.64, "spread": "0.10 eV (15%)"}, "top_eV": {"r²SCAN+rVV10": -0.41, "rev-vdW-DF2": -0.31, "optB88-vdW": -0.62, "HSE06-D3(BJ)": -0.51, "spread": "0.31 eV (76%)"}, "reaction_energy_with_the_by_product_in_the_gas_eV": {"r²SCAN+rVV10": -0.2, "rev-vdW-DF2": -0.15, "optB88-vdW": -0.4, "HSE06-D3(BJ)": -0.35, "spread": "0.25 eV (125%)"}, "the_same_with_the_product_settled_to_a_lower_form_which_the_rates_do_not_use_eV": {"r²SCAN+rVV10": -0.67, "rev-vdW-DF2": -0.5, "optB88-vdW": -0.65, "HSE06-D3(BJ)": -0.72, "spread": "0.22 eV (33%)"}, "desorption_barrier_of_the_by_product_eV": {"r²SCAN+rVV10": 0.34, "rev-vdW-DF2": 0.31, "optB88-vdW": 0.4, "HSE06-D3(BJ)": 0.37, "spread": "0.09 eV (26%)"}, "vibrations": "calculated", "log10_prefactor_per_second_at_400_C": 13.3, "notes_on_the_results": {"doubts": ["Another proposed path, which might be lower, came to nothing in DFT."]}}, "log10_rate_of_the_fastest_reaction_per_site_per_second": {"r²SCAN+rVV10": [3.1, 2.3, 1.8], "rev-vdW-DF2": [2.2, 1.6, 1.2], "optB88-vdW": [4.1, 3.7, 3.1], "HSE06-D3(BJ)": [3.8, 3.0, 2.4], "spread": [1.9, 2.1, 1.9]}, "other_reactions": [{"equation": "MoCl₅ → MoCl₄* + Cl*", "no_result": "DFT followed it, but its top, its product or its rate was unsound, so its values are left out. As calculated it wasn't clearly faster than those that are given, though it might be."}]}}, "inhibitor_on_the_clean_surfaces": {"TiN(100)": {"cell": "1.16 nm², 104 atoms before the gas, 3×3 k-points and 510 eV", "whole_molecule": {"held_by": "1 bond between its N and the face's Ti", "shortest_distances_Å": {"its N to the face's Ti": 2.2}, "bader_charge_of_the_bound_molecule_e": -0.12, "binding_energy_eV": {"r²SCAN+rVV10": -1.06, "rev-vdW-DF2": -0.92, "optB88-vdW": -1.05, "spread": "0.14 eV (13%)"}, "vibrations": "calculated", "desorption": {"log10_prefactor_per_second_at_400_C": 17.3, "log10_rate_constant_per_second": {"r²SCAN+rVV10": [8.3, 10.3, 11.5], "rev-vdW-DF2": [9.6, 11.3, 12.4], "optB88-vdW": [8.3, 10.3, 11.6], "spread": [1.3, 1.0, 0.9]}}}, "fastest_reaction_by_r²SCAN+rVV10_at_400_C": {"equation": "BuCN → C₅H₈N* + H*, by C–H scission, on the face's metal atoms", "doubts": ["Some of these results are doubtful; see the notes after them."], "sort": "scission of one of its C–H bonds on the face's metal atoms", "lengths_at_its_top_Å": {"C–H, parting": 1.64}, "bader_charge_of_the_gas's_atoms_at_its_end_e": -1.21, "barrier_eV": {"r²SCAN+rVV10": 1.35, "rev-vdW-DF2": 1.42, "optB88-vdW": 1.43, "spread": "0.08 eV (6%)"}, "top_eV": {"r²SCAN+rVV10": 0.3, "rev-vdW-DF2": 0.5, "optB88-vdW": 0.38, "spread": "0.20 eV (67%)"}, "reaction_energy_eV": {"r²SCAN+rVV10": -1.05, "rev-vdW-DF2": -0.6, "optB88-vdW": -0.84, "spread": "0.45 eV (43%)"}, "vibrations": "calculated", "log10_prefactor_per_second_at_400_C": 12.7, "notes_on_the_results": {"doubts": ["By r²SCAN+rVV10 at 400 °C its H could return within a second, so its rate holds only if that H is carried off."]}}, "log10_rate_of_the_fastest_reaction_per_site_per_second": {"r²SCAN+rVV10": [-1.3, -0.9], "rev-vdW-DF2": [-3.7, -2.8, -2.1], "optB88-vdW": [-2.5, -1.8, -1.4]}, "other_reactions": [{"equation": "BuCN → C₅H₈N* + H*, by C–H scission, with the H going to the face's N", "r²SCAN+rVV10": {"top_eV": 0.09, "reaction_energy_eV": -0.49}, "notes_on_the_results": {"doubts": ["At 400 °C its product mostly falls back."]}}]}, "SiO₂": {"cell": "1.45 nm², 101 atoms before the gas, 1×1 k-points and 540 eV", "whole_molecule": {"held_by": "2 hydrogen bonds between its N and the face's H", "shortest_distances_Å": {"its N to the face's H": 1.78}, "bader_charge_of_the_bound_molecule_e": 0.05, "binding_energy_eV": {"r²SCAN+rVV10": -1.25, "rev-vdW-DF2": -1.19, "optB88-vdW": -1.45, "HSE06-D3(BJ)": -1.32, "ωB97M-V": -1.25, "spread": "0.26 eV (21%)"}, "vibrations": "calculated", "desorption": {"log10_prefactor_per_second_at_400_C": 18.0, "log10_rate_constant_per_second": {"r²SCAN+rVV10": [7.2, 9.6, 11.1], "rev-vdW-DF2": [7.7, 10.0, 11.4], "optB88-vdW": [5.2, 8.1, 9.9], "HSE06-D3(BJ)": [6.5, 9.1, 10.7], "ωB97M-V": [7.2, 9.6, 11.1], "spread": [2.5, 1.9, 1.5]}}}, "fastest_reaction_by_r²SCAN+rVV10_at_400_C": {"equation": "O–H* + BuCN → O–(BuCN·H)*", "doubts": ["Some of these results are doubtful; see the notes after them."], "sort": "addition of the face's O–H across its C≡N bond", "lengths_at_its_top_Å": {"O–H, parting": 1.35, "H–N, forming": 1.16, "C–O, forming": 2.01}, "bader_charge_of_the_gas's_atoms_at_its_end_e": 0.2, "barrier_eV": {"r²SCAN+rVV10": 1.8, "rev-vdW-DF2": 1.73, "optB88-vdW": 1.91, "HSE06-D3(BJ)": 2.05, "ωB97M-V": 2.2, "spread": "0.47 eV (26%)"}, "top_eV": {"r²SCAN+rVV10": 0.55, "rev-vdW-DF2": 0.54, "optB88-vdW": 0.46, "HSE06-D3(BJ)": 0.73, "ωB97M-V": 0.95, "spread": "0.49 eV (89%)"}, "reaction_energy_eV": {"r²SCAN+rVV10": -0.51, "rev-vdW-DF2": -0.38, "optB88-vdW": -0.46, "HSE06-D3(BJ)": -0.51, "ωB97M-V": -0.38, "spread": "0.13 eV (25%)"}, "vibrations": "calculated", "log10_prefactor_per_second_at_400_C": 12.8, "notes_on_the_results": {"doubts": ["By r²SCAN+rVV10 at 400 °C its product mostly falls back, so its rate rests on the assumed further step, and would be higher if that is quicker.", "Another proposed path, which might be lower, came to nothing in DFT."]}}, "log10_rate_of_the_fastest_reaction_per_site_per_second": {"r²SCAN+rVV10": [-9.8, -10.6, -11.2], "rev-vdW-DF2": [-11.0, -11.6, -11.9], "optB88-vdW": [-10.7, -11.0, -11.5], "HSE06-D3(BJ)": [-9.8, -10.7, -11.2], "ωB97M-V": [-11.1, -11.6, -12.0], "spread": [1.3, 1.0, 0.8]}}}, "inhibitor_layers": {"TiN(100)": {"form": "a layer of C₅H₈N from BuCN, held by N–Ti and C–Ti bonds (BuCN → C₅H₈N* + ½ H₂)", "molecules_in_the_cell": 5, "molecules_per_nm2": 2.8, "height_Å": 5.3, "bonds_to_the_face": {"C–Ti": {"for_each_molecule": 1.0, "mean_Å": 2.38}, "N–Ti": {"for_each_molecule": 1.0, "mean_Å": 2.2}}, "share_of_the_face_hidden_from_above": 0.88, "widest_opening_from_above_Å": 2.0, "widest_opening_with_one_missing_Å": 5.2, "energy_of_adding_the_first_eV": {"r²SCAN+rVV10": -1.24, "rev-vdW-DF2": -0.95, "optB88-vdW": -1.12, "spread": "0.29 eV (23%)"}}, "SiO₂": {"no_layer": "No layer was built, since by r²SCAN+rVV10 the whole molecule leaves within a second even at 100 °C, and no reaction that was found would leave a lasting product within an hour at 1 kPa and up to 400 °C."}}, "precursor_on_a_full_layer": {"TiN(100)": {"cell": "1.78 nm², with 230 atoms in the slab and its layer, 2×2 k-points and a cutoff of 510 eV", "not_searched": ["The products of scission of its Mo–Cl bond didn't keep their bonds as DFT relaxed them.", "The products of an attack at the N that anchors the inhibitor, with a ligand going to the face's Ti were only the bound precursor, with a bridging ligand."], "whole_molecule": {"held_by": "bonding of its Cl to the face's Ti and bonding of its Mo to an inhibitor's N", "shortest_distances_Å": {"its Mo to an inhibitor's N": 2.22, "its Cl to the face's Ti": 2.45}, "height_of_its_Mo_above_the_undisturbed_layer's_highest_heavy_atom_Å": -1.3, "bader_charge_of_the_bound_molecule_e": -1.21, "binding_energy_eV": {"r²SCAN+rVV10": -3.78, "rev-vdW-DF2": -2.89, "optB88-vdW": -3.23, "spread": "0.89 eV (24%)"}, "vibrations": "estimated", "desorption": {"log10_prefactor_per_second_at_400_C": 19.3, "log10_rate_constant_per_second": {"r²SCAN+rVV10": [-16.3, -8.4, -3.4], "rev-vdW-DF2": [-7.7, -1.7, 2.1], "optB88-vdW": [-11.1, -4.3, 0.0], "spread": [8.6, 6.7, 5.5]}}}, "fastest_reaction_by_r²SCAN+rVV10_at_400_C": {"equation": "MoCl₅ → its products* (Mo–Cl parted)", "doubts": ["Some of these results are doubtful; see the notes after them."], "sort": "the reaction of a pose as DFT relaxed it", "reaction_energy_eV": {"r²SCAN+rVV10": -3.59, "rev-vdW-DF2": -2.94, "optB88-vdW": -3.23, "spread": "0.65 eV (18%)"}, "vibrations": "estimated", "notes_on_the_results": {"doubts": ["No barrier was found on the path to its product. By r²SCAN+rVV10 at 400 °C its product mostly falls back, so its rate rests on the assumed further step, and would be higher if that is quicker.", "That nothing hinders its way from the gas is the learned potential's finding alone."]}}, "log10_rate_of_the_fastest_reaction_per_site_per_second": {"r²SCAN+rVV10": [-1.8, -1.4, -1.2], "rev-vdW-DF2": [0.5, 0.4, 0.3], "optB88-vdW": [0.0, 0.0, 0.0], "spread": [2.3, 1.8, 1.5]}}}, "precursor_on_a_layer_with_one_molecule_missing": {"TiN(100)": {"cell": "1.78 nm², with 216 atoms in the slab and its layer, 2×2 k-points and a cutoff of 510 eV", "not_searched": ["No further reaction was searched, since in the learned potential the precursor reacts freely with the face itself."], "whole_molecule": {"held_by": "bonding of its Cl to the face's Ti and bonding of its Mo to the face's N", "shortest_distances_Å": {"its Cl to the face's Ti": 2.4}, "height_of_its_Mo_above_the_undisturbed_layer's_highest_heavy_atom_Å": -2.7, "bader_charge_of_the_bound_molecule_e": -1.43, "binding_energy_eV": {"r²SCAN+rVV10": -5.62, "rev-vdW-DF2": -4.82, "optB88-vdW": -5.03, "spread": "0.80 eV (14%)"}, "vibrations": "estimated", "desorption": {"log10_prefactor_per_second_at_400_C": 19.3, "log10_rate_constant_per_second": {"r²SCAN+rVV10": [-34.1, -22.2, -14.6], "rev-vdW-DF2": [-26.3, -16.1, -9.7], "optB88-vdW": [-28.4, -17.7, -11.0], "spread": [7.8, 6.1, 4.9]}}}, "fastest_reaction_by_r²SCAN+rVV10_at_400_C": {"equation": "MoCl₅ → MoCl₄* + Cl*", "doubts": ["Some of these results are doubtful; see the notes after them."], "sort": "scission of its Mo–Cl bond", "lengths_at_its_top_Å": {"Mo–Cl, parting": 3.22}, "barrier_eV": {"r²SCAN+rVV10": 0.45, "rev-vdW-DF2": 0.44, "optB88-vdW": 0.38, "spread": "0.07 eV (16%)"}, "top_eV": {"r²SCAN+rVV10": -5.17, "rev-vdW-DF2": -4.37, "optB88-vdW": -4.65, "spread": "0.80 eV (15%)"}, "reaction_energy_eV": {"r²SCAN+rVV10": -5.75, "rev-vdW-DF2": -4.97, "optB88-vdW": -5.22, "spread": "0.78 eV (14%)"}, "vibrations": "from the clean face and estimated", "log10_prefactor_per_second_at_400_C": 13.2, "notes_on_the_results": {"doubts": ["By r²SCAN+rVV10 at 400 °C its product mostly falls back, so its rate rests on the assumed further step, and would be higher if that is quicker.", "Its saddle wasn't followed down to the reactants and the products."]}}, "log10_rate_of_the_fastest_reaction_per_site_per_second": {"r²SCAN+rVV10": [1.2, 1.0, 1.0], "rev-vdW-DF2": [1.5, 1.2, 1.1], "optB88-vdW": [1.8, 1.5, 1.3], "spread": [0.6, 0.5, 0.3]}}}, "comparison": {"about": "These are calculated steps on ideal slabs, and no forecast of whether or where a film grows, even where the methods agree. A rule that we built on such steps called 22 of 50 published cases of selective deposition rightly (44%), where always saying “no selectivity” gets 25. What follows comes from the same states as the rates above. The precursor's uptake is how often an empty site gains it for at least a second. Where the bound molecule stays that long, every collision is assumed to count, less any that a calculated saddle before that state turns back. Otherwise it's the collisions times the chance of its likeliest reaction that leaves its central atom there. It has a range where a product can fall back or carry that atom off, or where the whole molecule, if it ignored its neighbours, would fill most sites but leaves within a second, as the further step that uses that state up takes a second or no time. Where r²SCAN+rVV10 has a by-product leave within that second, its calculated exit is the further step, and gives no range. By our own criterion the inhibitor stays where a lone molecule takes the layer's form within 100 s at 100 Pa, and then can't return to the gas within a second. A form that loses an H to a metal, or an acidic one to a bare metallic nitride's N or a metal's adsorbed O (whose hop to the metal is assumed), stays instead unless it's over 0.2 eV uphill in free energy, with that H adsorbed or gone as H₂ at 0.1 Pa, and always where we lack the H's energy. The layer is then taken to be complete, unless heat removes one of its molecules, or takes one over the top of a scission on a metal (other than a β hydrogen's), within a second, which may only thin it, and the precursor then has no rate. Nor has it where a form that wouldn't last crosses such a top, or loses one of two fragments other than H, sooner than it returns to the gas. Otherwise, where no form stays the surface is taken to be clean, though a few molecules may still break there, and where only another form does, whose layer wasn't calculated, the precursor has no rate. A layer is full by our own cut-off on what a further molecule gains, and a missing molecule's site is as it was before the inhibitor came. Further bonds, cross-links and reactions of a molecule's leftover ligands are left out, and only a few sorts of loss were searched. A form that has given off a by-product is assumed not to return, though on a hydroxylated oxide it might, by taking a neighbouring OH's proton.", "the_inhibitor's_fate": {"TiN(100)": {"note": "These leave out its decomposition, which has no calculated rate.", "r²SCAN+rVV10": ["stays unless it decomposes", "stays unless it decomposes", "stays unless it decomposes"], "rev-vdW-DF2": ["reacts too slowly to stay", "reacts too slowly to stay", "reacts too slowly to stay"], "optB88-vdW": ["reacts too slowly to stay", "stays unless it decomposes", "stays unless it decomposes"]}, "SiO₂": {"r²SCAN+rVV10": ["doesn't stay", "doesn't stay", "doesn't stay"], "rev-vdW-DF2": ["doesn't stay", "doesn't stay", "doesn't stay"], "optB88-vdW": ["doesn't stay", "doesn't stay", "doesn't stay"], "HSE06-D3(BJ)": ["doesn't stay", "doesn't stay", "doesn't stay"], "ωB97M-V": ["doesn't stay", "doesn't stay", "doesn't stay"]}}, "log10_of_the_precursor's_uptake_on_TiN(100)_over_that_on_SiO₂": {"without the inhibitor": {"r²SCAN+rVV10": [1.0, 1.8, 2.2], "rev-vdW-DF2": [2.0, 2.5, 2.8], "optB88-vdW": [0.0, 0.4, 1.0], "spread": [2.0, 2.1, 1.8]}}, "at_400_C": {"the inhibitor": "By r²SCAN+rVV10, on TiN(100) the inhibitor stays unless it decomposes, and on SiO₂ it doesn't stay. On TiN(100) the layer's form lasts only if the H that it loses is carried off. On TiN(100) no rate is given for the layer's loss by heat or H₂. By rev-vdW-DF2, on TiN(100) it reacts too slowly to stay.", "without the inhibitor": "By r²SCAN+rVV10, on TiN(100) the precursor binds by 6.6 eV and stays, and is assumed to be taken up at every collision, which is an upper limit, as any barrier on its way in is left out. On SiO₂ the precursor is taken up by reacting (O–H* + MoCl₅ → O–MoCl₄* + HCl), at about 10^2 s⁻¹. On SiO₂ that reaction may have an easier way than the one that is given, so the rate may be too low. Its calculated uptake is at least tenfold faster on TiN(100) by r²SCAN+rVV10 and rev-vdW-DF2, but within tenfold on the two by optB88-vdW. It's over 1 s⁻¹ on both by all 3 methods."}}, "run_times": {"about": "Measured hours of all the calculations that this pair draws on, most of which other records share. A card is a GPU.", "programs": ["dft", "dft", "PET-MAD-S 1.6.0", "dft-python", "simple-dftd3 1.7"], "r²SCAN+rVV10": {"core_hours": 1008.62}, "rev-vdW-DF2": {"core_hours": 85.86}, "optB88-vdW": {"core_hours": 114.14}, "HSE06-D3(BJ)": {"core_hours": 11.12, "card_hours": 0.06}, "ωB97M-V": {"core_hours": 16.93, "card_hours": 0.01}, "searches, and other runs": {"core_hours": 370.84, "card_hours": 0.17}}}